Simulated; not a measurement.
{"material": "amorphous SiO₂/largely crystalline HfO₂ with an oxide layer of 50% Al and 50% Bi", "family": "dipole layers between amorphous silica and largely crystalline hafnia", "design": {"dopant": "Bi", "codopant": "Al", "share": 50}, "added_cations_1e14_per_cm2": {"Al": 3.63, "Bi": 3.63}, "method": "Learned potentials made this structure. NEP89 quenched the two films, and PET-MAD relaxed them, and then, with every mass set to 25 u, melted the middle of the stack at 5000 K, held it at 3200 K for 4.5 ps, cooled it to 1400 K in 9 ps and then to 100 K, and relaxed it. r²SCAN at 500 eV (PAW, Γ point, dipole correction) then relaxed it for up to 12 steps, towards 0.12 eV/Å. Atoms tagged 0 stayed where the potentials put them, and those tagged 2 moved as one body. The undoped stacks' and crystalline oxides' values were calculated beforehand in the DFT code, with the same PAW files. A threshold shift is the vacuum step of a blank, which is the same stack with a layer of HfO₂, less this stack's.", "check_against_measurements": "This method missed its check: for six elements, differences between mean shifts were 0.32 V off, where 0.25 was allowed and predicting no change gives 0.44. That supports a large change's direction, and not its size. The other quantities are unchecked. Measured with Al alone, in other stacks: +40 mV for each 10¹⁴/cm² (Suarez-Segovia et al., IEEE Electron Device Letters), and +0.12 V for 0.56 nm of its oxide (Zheng et al., IEEE Transactions on Electron Devices, 2022). No measured shift was compared for Bi.", "limits": "There is no silicon channel, gate metal or fixed charge, and the layer was put at the interface by hand. The potentials have no explicit long-range electrostatics. PET-MAD's energies favour large dipoles more than r²SCAN's do, so it probably exaggerates differences between layers. The slab's free faces can set its gap. The melt's height is fixed by an assumed volume for each oxide, which the added thickness mostly repeats.", "note": "This is one small glass. Its step scatters from glass to glass by 0.6 to 1.2 V, depending on the layer, so only the mean of many is a prediction. A state's shares are as the DFT code divides it among the atoms, and another division would give other shares.", "zero_of_the_shifts": "The blank only adds HfO₂ to HfO₂, which should shift nothing, yet its vacuum step lies 0.26 ± 0.05 V from that of the stack with no layer, for an unknown cause. So the zero of these shifts is unsure by about that much, and those from the blank were mostly more negative than the measured ones.", "threshold_shift_of_all_cells_V": {"mean": -0.333, "standard_error": 0.073, "cells": 126, "mean_from_the_stack_with_no_layer": -0.07}, "r2SCAN": {"vacuum_step_hafnia_less_silica_eV": -0.875, "slab_gap_eV": 3.128, "highest_filled_state_shares": {"O": 0.87, "Si": 0.0, "Hf": 0.02, "Bi": 0.1, "Al": 0.0}, "lowest_empty_state_shares": {"O": 0.39, "Si": 0.01, "Hf": 0.03, "Bi": 0.56, "Al": 0.0}, "threshold_shift_V": -0.093, "largest_force_left_eV_per_angstrom": 0.11, "dopants": {"Al": {"effective_coordination_number": 4.46, "oxygen_bond_angstrom": 1.815, "share_of_its_oxygens_on_Si": 0.12, "share_of_its_oxygens_on_Hf": 0.82}, "Bi": {"effective_coordination_number": 3.21, "oxygen_bond_angstrom": 2.146, "share_of_its_oxygens_on_Si": 0.17, "share_of_its_oxygens_on_Hf": 0.75}}, "Si_O_Si_bridges": 46, "oxygens_on_one_Si": 4, "O_O_bonds": 0}, "structure_from_the_learned_potentials": {"cell_angstrom": [10.5, 10.5, 29.0], "elements": "O O O Si O O Si O O Si Si Si O O Si Si O Si O Si O Si Si Si O O Si O Si O O O Si Si O O Si O O Si O O Si O O O O O O O O O O Si O Si Si O O Si O O O O O O O O Si O O O O Hf Hf O O O O O O O O Hf Hf O O Hf O O O Hf O O O O Hf Hf O O O O Hf O Hf O O O Hf O Hf Hf O O O O O Hf Hf Hf O O O Hf Hf O O Hf O Hf O O O Hf O Hf O O O O Hf O Hf O Bi Al Bi Al O O Bi O Bi O O O O Al O Al O O O O", "tags": "01101111001111000100001000001101110101111011110100001100111001111000101021211221222121121211111111222211122221221211122112212211122222112112221111111111111111111111", "positions_angstrom": [[9.99, 1.163, 5.292], [7.021, 0.616, 11.15], [4.394, 3.896, 12.618], [6.334, 0.602, 7.081], [10.324, 7.997, 9.188], [7.503, 5.23, 12.317], [8.067, 3.815, 11.76], [0.428, 9.156, 11.339], [8.33, 4.993, 7.784], [7.31, 4.896, 9.048], [10.493, 1.553, 9.113], [4.213, 8.7, 9.728], [8.396, 9.238, 10.259], [0.551, 2.596, 10.169], [10.016, 8.405, 7.672], [2.273, 7.023, 6.902], [2.165, 5.665, 6.004], [7.625, 6.599, 11.442], [5.89, 4.426, 8.368], [10.462, 2.546, 6.081], [2.137, 4.033, 8.073], [7.879, 7.685, 5.858], [3.366, 3.694, 11.43], [8.198, 4.75, 6.167], [9.816, 9.944, 7.171], [5.176, 10.099, 6.529], [4.969, 8.501, 6.751], [7.59, 0.715, 6.063], [6.492, 1.239, 12.524], [7.218, 6.276, 9.893], [8.616, 7.689, 7.296], [4.874, 1.164, 12.425], [0.552, 3.883, 11.107], [9.706, 8.375, 10.618], [2.608, 6.528, 8.427], [7.743, 3.762, 10.158], [9.007, 10.452, 5.846], [1.846, 3.72, 12.068], [3.415, 4.861, 10.294], [7.81, 0.167, 9.826], [2.493, 0.198, 11.506], [3.49, 7.952, 6.307], [5.058, 7.68, 12.493], [9.163, 7.135, 11.493], [8.986, 1.215, 9.557], [4.699, 6.563, 13.61], [8.546, 9.016, 5.095], [9.674, 3.874, 11.959], [6.987, 0.029, 8.446], [0.841, 7.789, 6.951], [8.214, 6.169, 5.324], [1.482, 3.083, 5.72], [4.467, 7.663, 10.956], [3.937, 0.833, 11.128], [6.249, 7.796, 6.013], [5.566, 3.624, 6.969], [2.239, 5.176, 9.231], [6.686, 7.661, 12.176], [0.936, 0.252, 9.274], [2.477, 4.132, 6.488], [10.492, 2.224, 7.663], [4.721, 9.088, 13.14], [4.649, 10.257, 10.117], [2.588, 8.851, 9.62], [3.667, 2.326, 10.563], [5.664, 2.043, 7.281], [4.088, 3.887, 6.341], [4.992, 8.235, 8.34], [1.609, 9.849, 10.443], [6.736, 4.058, 5.92], [0.84, 5.161, 10.109], [9.41, 3.754, 5.737], [3.545, 0.444, 21.892], [8.7, 0.411, 19.743], [2.132, 5.701, 22.377], [8.866, 3.411, 15.388], [4.776, 2.212, 19.956], [8.753, 2.202, 23.856], [8.755, 9.198, 23.857], [2.4, 5.838, 20.255], [1.017, 0.451, 22.091], [6.268, 3.952, 22.092], [0.695, 9.202, 23.903], [6.404, 5.67, 18.329], [10.049, 0.45, 23.484], [7.153, 7.571, 18.534], [5.31, 9.115, 15.932], [2.133, 9.2, 22.377], [7.657, 3.876, 18.129], [8.754, 5.702, 23.859], [2.222, 2.157, 20.087], [8.851, 3.88, 19.744], [7.54, 2.277, 20.22], [6.416, 2.123, 16.356], [7.719, 5.655, 20.234], [7.891, 9.056, 16.496], [3.758, 7.475, 19.676], [6.175, 2.282, 18.396], [8.796, 7.445, 21.899], [3.503, 9.198, 23.85], [8.797, 0.446, 21.9], [0.694, 2.202, 23.904], [3.587, 0.445, 19.657], [3.218, 5.488, 15.701], [0.973, 5.835, 18.612], [6.269, 0.453, 22.091], [3.544, 3.948, 21.893], [1.016, 3.951, 22.088], [4.796, 7.451, 23.478], [9.833, 1.998, 19.159], [7.385, 9.202, 22.384], [2.131, 2.202, 22.376], [7.769, 9.174, 20.357], [5.942, 2.201, 23.905], [4.971, 5.836, 19.934], [3.338, 3.009, 15.644], [4.798, 7.148, 17.723], [4.796, 0.45, 23.477], [10.049, 3.95, 23.483], [9.121, 5.105, 16.344], [2.59, 4.451, 18.233], [1.018, 7.45, 22.09], [6.27, 7.452, 22.093], [3.827, 4.098, 19.763], [4.796, 3.95, 23.477], [5.943, 5.7, 23.906], [7.203, 0.417, 18.357], [2.987, 1.218, 16.562], [4.807, 9.265, 19.409], [7.383, 2.202, 22.383], [3.502, 2.199, 23.847], [3.503, 5.702, 23.848], [0.696, 5.7, 23.903], [10.049, 7.45, 23.482], [2.232, 7.616, 18.096], [8.773, 7.485, 19.761], [3.546, 7.446, 21.892], [5.141, 4.042, 18.162], [0.259, 7.498, 19.558], [8.794, 3.949, 21.9], [7.384, 5.702, 22.385], [5.943, 9.203, 23.904], [6.266, 9.18, 17.728], [2.351, 9.174, 20.28], [3.441, 7.568, 16.12], [1.17, 9.042, 18.907], [8.164, 1.471, 15.631], [4.986, 10.139, 14.47], [7.057, 5.883, 16.367], [0.691, 5.082, 16.665], [4.812, 4.491, 14.571], [4.519, 0.992, 17.823], [7.55, 7.616, 15.04], [6.634, 0.5, 13.986], [9.329, 5.854, 18.314], [9.354, 6.608, 15.143], [10.033, 9.734, 18.95], [2.219, 4.109, 16.514], [7.309, 2.657, 12.628], [0.972, 2.578, 18.884], [3.426, 0.217, 14.997], [1.407, 2.457, 17.167], [2.168, 10.452, 18.121], [0.331, 4.156, 19.526]]}, "structure_after_r2SCAN": {"cell_angstrom": [10.5, 10.5, 29.0], "elements": "O O O Si O O Si O O Si Si Si O O Si Si O Si O Si O Si Si Si O O Si O Si O O O Si Si O O Si O O Si O O Si O O O O O O O O O O Si O Si Si O O Si O O O O O O O O Si O O O O Hf Hf O O O O O O O O Hf Hf O O Hf O O O Hf O O O O Hf Hf O O O O Hf O Hf O O O Hf O Hf Hf O O O O O Hf Hf Hf O O O Hf Hf O O Hf O Hf O O O Hf O Hf O O O O Hf O Hf O Bi Al Bi Al O O Bi O Bi O O O O Al O Al O O O O", "tags": "01101111001111000100001000001101110101111011110100001100111001111000101021211221222121121211111111222211122221221211122112212211122222112112221111111111111111111111", "positions_angstrom": [[9.99, 1.163, 5.292], [7.007, 0.839, 11.019], [4.574, 4.035, 12.546], [6.334, 0.602, 7.081], [10.323, 8.06, 9.193], [7.597, 5.33, 12.296], [8.172, 3.919, 11.75], [0.484, 9.231, 11.34], [8.33, 4.993, 7.784], [7.31, 4.896, 9.048], [10.546, 1.59, 9.119], [4.245, 8.739, 9.72], [8.442, 9.362, 10.335], [0.622, 2.602, 10.196], [10.016, 8.405, 7.672], [2.273, 7.023, 6.902], [2.165, 5.665, 6.004], [7.687, 6.672, 11.38], [5.89, 4.426, 8.368], [10.462, 2.546, 6.081], [2.137, 4.033, 8.073], [7.879, 7.685, 5.858], [3.5, 3.764, 11.42], [8.198, 4.75, 6.167], [9.816, 9.944, 7.171], [5.176, 10.099, 6.529], [4.969, 8.501, 6.751], [7.59, 0.715, 6.063], [6.585, 1.375, 12.454], [7.246, 6.301, 9.857], [8.616, 7.689, 7.296], [4.951, 1.24, 12.446], [0.659, 3.902, 11.122], [9.75, 8.468, 10.627], [2.608, 6.528, 8.427], [7.792, 3.804, 10.169], [9.007, 10.452, 5.846], [1.972, 3.746, 12.057], [3.486, 4.891, 10.248], [7.842, 0.247, 9.792], [2.551, 0.281, 11.487], [3.49, 7.952, 6.307], [5.167, 7.807, 12.411], [9.224, 7.196, 11.457], [9.028, 1.272, 9.52], [4.876, 6.727, 13.559], [8.546, 9.016, 5.095], [9.773, 3.927, 11.956], [6.987, 0.029, 8.446], [0.841, 7.789, 6.951], [8.214, 6.169, 5.324], [1.482, 3.083, 5.72], [4.51, 7.689, 10.92], [4.015, 0.887, 11.13], [6.249, 7.796, 6.013], [5.566, 3.624, 6.969], [2.278, 5.176, 9.225], [6.774, 7.79, 12.048], [0.984, 0.286, 9.255], [2.477, 4.132, 6.488], [10.492, 2.224, 7.663], [4.809, 9.22, 13.025], [4.696, 10.288, 10.123], [2.624, 8.895, 9.622], [3.795, 2.383, 10.561], [5.664, 2.043, 7.281], [4.088, 3.887, 6.341], [4.992, 8.235, 8.34], [1.667, 9.914, 10.438], [6.736, 4.058, 5.92], [0.9, 5.175, 10.117], [9.41, 3.754, 5.737], [3.986, 0.933, 21.614], [9.116, 0.902, 19.454], [2.573, 6.19, 22.098], [9.276, 3.847, 15.135], [5.213, 2.67, 19.661], [9.194, 2.691, 23.578], [9.196, 9.687, 23.579], [2.837, 6.305, 19.956], [1.458, 0.94, 21.813], [6.709, 4.441, 21.814], [1.136, 9.691, 23.625], [6.809, 6.162, 18.074], [10.49, 0.939, 23.205], [7.57, 8.059, 18.246], [5.633, 9.436, 15.734], [2.574, 9.69, 22.099], [8.081, 4.357, 17.843], [9.195, 6.191, 23.58], [2.652, 2.623, 19.846], [9.248, 4.35, 19.487], [7.948, 2.75, 19.932], [6.768, 2.638, 16.021], [8.148, 6.149, 19.95], [8.268, 9.559, 16.199], [4.186, 7.924, 19.406], [6.574, 2.765, 18.082], [9.237, 7.934, 21.621], [3.944, 9.688, 23.572], [9.238, 0.935, 21.622], [1.135, 2.691, 23.626], [4.006, 0.9, 19.397], [3.665, 5.747, 15.639], [1.38, 6.295, 18.338], [6.71, 0.942, 21.813], [3.984, 4.437, 21.615], [1.456, 4.44, 21.81], [5.237, 7.94, 23.2], [10.292, 2.474, 18.958], [7.826, 9.691, 22.106], [2.572, 2.691, 22.098], [8.162, 9.677, 20.069], [6.383, 2.69, 23.627], [5.406, 6.285, 19.706], [3.648, 3.312, 15.359], [5.175, 7.521, 17.501], [5.237, 0.939, 23.199], [10.49, 4.439, 23.204], [9.52, 5.559, 16.089], [2.903, 4.716, 18.044], [1.459, 7.939, 21.812], [6.711, 7.941, 21.815], [4.258, 4.547, 19.504], [5.237, 4.44, 23.199], [6.384, 6.19, 23.627], [7.646, 0.926, 18.017], [3.29, 1.554, 16.341], [5.228, 9.732, 19.129], [7.824, 2.691, 22.105], [3.942, 2.688, 23.569], [3.944, 6.191, 23.57], [1.137, 6.189, 23.625], [10.49, 7.939, 23.204], [2.641, 8.059, 17.827], [9.207, 8.0, 19.48], [3.986, 7.936, 21.614], [5.543, 4.526, 17.879], [0.695, 7.938, 19.33], [9.235, 4.438, 21.622], [7.825, 6.191, 22.107], [6.384, 9.692, 23.626], [6.676, 9.658, 17.461], [2.779, 9.626, 20.015], [3.829, 7.86, 15.833], [1.582, 9.469, 18.665], [8.505, 1.94, 15.296], [5.161, 10.37, 14.257], [7.465, 6.353, 16.099], [1.089, 5.487, 16.415], [5.179, 4.68, 14.481], [4.897, 1.447, 17.531], [7.955, 8.071, 14.787], [6.83, 0.59, 13.842], [9.754, 6.37, 18.022], [9.766, 7.063, 14.887], [10.422, 10.135, 18.71], [2.56, 4.429, 16.293], [7.435, 2.767, 12.645], [1.419, 3.121, 18.656], [3.618, 0.427, 14.841], [1.733, 2.833, 16.922], [2.546, 10.886, 17.916], [0.708, 4.665, 19.31]]}, "run_times": ["melt and quench of 2 cells with the learned potential PET-MAD, 64 runs (164 atoms): 3,528 to 5,524 s each on 4 vCPUs (AMD EPYC).", "r²SCAN relaxation, 128 runs (164 atoms): 132 to 892 s each on 16 vCPUs (AMD EPYC, Intel Xeon).", "HSE06 single point, 4 runs (164 atoms): 434 to 742 s each on 16 vCPUs (AMD EPYC, Intel Xeon)."]}